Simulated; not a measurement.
{"formula": "YZr3", "space_group": "Cmcm", "property": "plasma frequency and Fermi velocity", "method": {"name": "r²SCAN", "program": "The DFT code and BoltzTraP2 26.3.1", "known_error": "In our tests on 28 metals, its plasma frequencies missed the measured ones by 13% in the median and were mostly too high, most of all in the magnets Fe and FeSn, at 1.7 and 2.6 times the measured."}, "notes": ["BoltzTraP2 interpolated the bands from 186 irreducible k-points. The sums over the Fermi surface are at 300 K, without spin–orbit coupling. The plasma frequency is Drude's, unscreened. All electrons are taken to have one mean free path λ, which isn't calculated. Correlations that make electrons heavier are left out."], "values": {"plasma_frequency_eV": 2.98, "rms_fermi_velocity_1e5_m_per_s": 3.76, "resistivity_times_mean_free_path_1e-16_ohm_m2": 23.1, "lowest_plasma_frequency_eV": 2.21, "highest_plasma_frequency_eV": 3.38, "resistivity_times_mean_free_path_along_best_axis_1e-16_ohm_m2": 18.4, "resistivity_times_mean_free_path_along_worst_axis_1e-16_ohm_m2": 37.5}, "structure": {"cell": {"a": 6.708, "b": 11.568, "c": 5.221}, "sites": [["Y", "4c", 0, 0.0871, 0.25], ["Zr", "4c", 0, 0.5824, 0.25], ["Zr", "8g", 0.2401, 0.3316, 0.25]], "relaxed_in": "r²SCAN", "starting_structure": "a calculated one from the Open Quantum Materials Database"}, "ground_state": {"method": "r²SCAN", "program": "dft", "energy_above_hull_meV_per_atom": 80, "magnetic_order": "none"}, "notes_on_the_results": {"notes": ["The plasma frequency is 3.38 eV along a, 3.21 along b and 2.21 along c, with a root mean square of 2.98. On their own k-mesh, these sums have 0.61 states per eV and atom at the Fermi level.", "The resistivity times λ is 18.4 × 10⁻¹⁶ Ω m² along a, 20.4 along b and 37.5 along c, with a harmonic mean of 23.1."]}, "run_times": {"this_property": ["r²SCAN single point with band energies (8 atoms, 252 k-points, bands at 72 k-points): 36 s on 4 vCPUs (Intel Xeon).", "r²SCAN single point with band energies, 2 runs (8 atoms, 252 k-points): 6 s (bands at 186 k-points) and 14 s (bands at 320 k-points) on 16 vCPUs (AMD EPYC).", "BoltzTraP2, band interpolation and Boltzmann transport, 2 runs (8 atoms, 10 bands): 3 s (72 irreducible k-points) and 3 s (186 irreducible k-points) on 4 vCPUs (AMD EPYC).", "Together these used 8.1 vCPU-minutes."]}}